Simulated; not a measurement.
{"formula": "AgRh2Se4", "space_group": "Fd-3m", "property": "Bader charges", "method": {"name": "r²SCAN, with Bader's analysis of the density", "program": "our DFT code", "known_error": "In our tests on over 100 crystals, our DFT code's and VASP's mean charges of an element differed by 0.01 e in the median, and by about 0.3 e at most, in perchlorates, where our DFT code's match a calculation with all the electrons."}, "notes": ["A Bader charge is not an oxidation state: in a salt it's usually smaller, and in an alloy it also counts how the atoms share the space.", "Our own script averages the atoms' charges, and gives any maximum of the density on a bond between two like atoms of a non-metal or metalloid to those atoms.", "Electrons between the atoms, as in an electride, count as an atom's unless the density has a maximum there."], "values": {"mean_charges_e": {"Ag": 0.33, "Rh": 0.34, "Se": -0.25}, "mean_basin_volumes_Å3": {"Ag": 23.0, "Rh": 15.8, "Se": 23.4}}, "structure": {"origin_choice": 2, "cell": {"a": 10.58}, "sites": [["Ag", "8a", 0.125, 0.125, 0.125], ["Rh", "16d", 0.5, 0.5, 0.5], ["Se", "32e", 0.2654, 0.2654, 0.2654]], "relaxed_in": "r²SCAN", "starting_structure": "a calculated one from the Open Quantum Materials Database"}, "ground_state": {"method": "r²SCAN", "program": "our DFT code", "energy_above_hull_meV_per_atom": 6, "magnetic_order": "none"}, "run_times": {"this_property": ["Our DFT code, r²SCAN single point with Bader charges (14 atoms, 7×7×7 k-mesh): 17 s on 4 vCPUs (AMD EPYC)."]}}